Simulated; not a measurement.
{"formula": "BiNbO4", "space_group": "Pnna", "property": "Seebeck coefficient against doping and temperature", "of": {"carriers": "electrons"}, "method": {"name": "Boltzmann equation at a constant relaxation time, on r²SCAN's bands with spin–orbit coupling", "program": "The DFT code and BoltzTraP2 26.3.1", "known_error": "In our only tests with gaps over 1 eV in r²SCAN, on three oxides and TiCoSb, whose gaps reach 2.2 eV, it fell short of all 14 measured coefficients, typically by a third. Our checks add no k-points between the lines that a note describes, so a value can occasionally be off by several times what they show, above all where many bands cross near an edge, as in a supercell."}, "notes": ["Each mass is that of one parabolic band with as many electrons and the same conductivity or Seebeck coefficient.", "The values without an axis are for grains of all orientations side by side.", "While one sign of carrier conducts, the coefficient depends on how the relaxation time changes with energy, and not on its length. The second set of values has scattering in proportion to the density of states, which in doped crystals missed measurements by more, nearly always falling short, and sometimes had the wrong sign.", "Doping only moves the Fermi level in the static crystal's bands, which is crude at 10²¹ per cm³. Phonon drag and polarons are left out, and whether the crystal can be so doped or so heated isn't calculated.", "The remaining notes are on the crystal's structure and ground state.", "With spin–orbit coupling a gap in r²SCAN is usually too narrow, so it needn't be nearer the real one than the gap without."], "caution": "Some of these results are doubtful; see the notes after them.", "structure": {"cell": {"a": 5.71, "b": 11.728, "c": 5.016}, "sites": [["Bi", "4c", 0.25, 0, 0.2183], ["Nb", "4d", 0.6511, 0.25, 0.25], ["O", "8e", 0.0826, 0.0985, 0.914], ["O", "8e", 0.1429, 0.6943, 0.0041]], "relaxed_in": "r²SCAN", "starting_structure": "a measured one from the Crystallography Open Database"}, "values": {"net_doping_per_cm3": [1e+18, 1e+19, 1e+20, 1e+21], "seebeck_coefficient_microvolt_per_K": {"300 K": [-655, -458, -269, -111], "600 K": [-748, -549, -352, -162], "900 K": [-785, -586, -388, -192]}, "seebeck_coefficient_with_scattering_by_density_of_states_microvolt_per_K": {"300 K": [-561, -363, -176, -50], "600 K": [-674, -476, -281, -111], "900 K": [-734, -536, -339, -153]}, "seebeck_coefficient_by_axis_microvolt_per_K": {"a": {"300 K": [-671, -473, -280, -110], "600 K": [-748, -550, -352, -159], "900 K": [-783, -585, -386, -189]}, "b": {"300 K": [-649, -452, -265, -117], "600 K": [-752, -554, -357, -168], "900 K": [-788, -590, -392, -195]}, "c": {"300 K": [-658, -460, -269, -99], "600 K": [-737, -539, -342, -149], "900 K": [-777, -579, -380, -185]}}, "conductivity_over_relaxation_time_1e18_per_ohm_m_s": {"300 K": [0.016, 0.16, 1.6, 14], "600 K": [0.012, 0.12, 1.2, 11], "900 K": [0.0094, 0.094, 0.93, 8.5]}, "conductivity_over_relaxation_time_by_axis_1e18_per_ohm_m_s": {"a": {"300 K": [0.0083, 0.083, 0.85, 7.9], "600 K": [0.0068, 0.068, 0.67, 6.0], "900 K": [0.0053, 0.052, 0.52, 4.7]}, "b": {"300 K": [0.027, 0.27, 2.6, 22], "600 K": [0.02, 0.2, 2.0, 18], "900 K": [0.016, 0.16, 1.6, 15]}, "c": {"300 K": [0.013, 0.13, 1.3, 11], "600 K": [0.0093, 0.093, 0.91, 7.8], "900 K": [0.0069, 0.069, 0.68, 6.0]}}, "fermi_level_above_the_conduction_band_bottom_eV": {"300 K": [-0.12, -0.06, 0.0, 0.09], "600 K": [-0.32, -0.2, -0.08, 0.06], "900 K": [-0.54, -0.36, -0.18, 0.01]}, "conductivity_mass_in_electron_masses": {"300 K": [1.8, 1.8, 1.8, 2.1], "600 K": [2.3, 2.3, 2.3, 2.7], "900 K": [3.0, 3.0, 3.0, 3.3]}, "seebeck_mass_in_electron_masses": {"300 K": [3.5, 3.5, 3.7, 4.1], "600 K": [3.6, 3.6, 3.6, 3.4], "900 K": [3.2, 3.2, 3.2, 3.0]}, "highest_power_factor_over_relaxation_time_1e10_W_per_m_K2_s": {"300 K": 18, "600 K": 28, "900 K": 31}, "doping_at_that_power_factor_per_cm3": {"300 K": 6e+20, "600 K": 8e+20, "900 K": 1e+21}, "seebeck_coefficient_at_that_power_factor_microvolt_per_K": {"300 K": -140, "600 K": -180, "900 K": -192}, "gap_of_these_bands_eV": 3.24}, "ground_state": {"method": "r²SCAN", "program": "dft", "energy_above_hull_meV_per_atom": 0, "magnetic_order": "none"}, "notes_on_the_results": {"notes": ["The bands have a gap of 3.24 eV, against a gap of 3.47 eV without spin–orbit coupling.", "Within 0.3 eV of their bottom, the conduction bands have minima at the zone-boundary point k = (0, 0.5, 0.5) (one valley), at a point near k = (0.22, 0, 0) (2 valleys, 0.03 eV higher), at a point near k = (0.5, 0, 0.31) (2 valleys, 0.06 eV higher) and at a point near k = (0.5, 0, 0.31) (2 valleys, 0.12 eV higher). Here k is in the reciprocal axes of the conventional cell. Valleys with a barrier of under 15 meV between them count as one. Where two bands cross, the interpolation can make the crossing look like a valley.", "The sums count the calculated bands' states within 1.2 eV of the band edges, with BoltzTraP2's limit on the Fermi function's argument (fd._FD_XMAX) set to 60. For the second set, our script finds the mean squared velocity at each energy in bins of 0.005 meV, on up to eight randomly shifted k-meshes.", "BoltzTraP2 interpolated the bands from 630 k-points that symmetry leaves distinct, and misses further points near the edges by about 1 meV. The crystal's lattice planes lie up to 11.7 Å apart, so each k-point near a band edge was put on a line of 16 across the zone, at right angles to those planes. As a check, the sums were repeated with lines of half as many, and with a Fourier series that is smoother from one line to the next, each time with other random shifts. That changes the given tables of Seebeck coefficients and conductivities by 3% or less, with a coefficient's size taken as at least 86 μV/K and at most 500.", "The highest power factor is sought among the dopings of 10¹⁷ to 10²¹ per cm³ that give the coefficient the carriers' own sign, and leave the Fermi level within 0.5 eV of the gap. At 900 K it is still rising at one of those limits.", "The remaining notes are on the crystal's structure and ground state.", "Without spin–orbit coupling, a wide gap in r²SCAN of an oxide of Bi is typically within about 10% of the measured edge of absorption."]}, "run_times": {"this_property": ["r²SCAN+SOC single point with band energies, 5 runs (24 atoms, 24 k-points): from 42 s (bands at 33 k-points) to 5.0 min (bands at 159 k-points) on 16 vCPUs, summing to 15 min.", "BoltzTraP2, band interpolation and Boltzmann transport, 3 runs (24 atoms, 24 bands): from 31 s (350 irreducible k-points) to 43 s (630 irreducible k-points) on 4 vCPUs (AMD EPYC), summing to 1.9 min.", "BoltzTraP2, band interpolation and search for valleys (24 atoms, 24 bands, 158 irreducible k-points): 2 s on 4 vCPUs (AMD EPYC).", "Together these used 4.2 vCPU-hours."]}}